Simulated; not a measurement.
{"formula": "Y2W2O9", "space_group": "Pbcn", "property": "band gap", "method": {"name": "HSE06, without phonons or spin–orbit coupling, but for the values that name the coupling", "program": "dft", "known_error": "In our tests on 25 oxides of early transition metals to which it gave 2 to 4 eV, HSE06 missed the measured gap, mostly an edge of absorption, by 0.4 eV on average, and was usually too wide."}, "notes": ["HSE06's band edges were sought on its k-mesh, at points where the ground state's bands lie at or near their edges, and where its own levels pointed to a narrower gap. So a place that symmetry doesn't fix is usually taken from those bands, and is only rough.", "The change that spin–orbit coupling makes to the gap is from HSE06 made self-consistent with it.", "Coordinates of k are in the reciprocal axes of the conventional cell."], "values": {"band_gap_eV": 3.76, "gap_type": "indirect", "valence_top_at": "zone-boundary point k = (0, 0, 0.5)", "conduction_bottom_at": "near k = (0, 0.14, 0)", "least_direct_gap_eV": 3.88, "least_direct_gap_at": "Γ", "band_gap_with_spin_orbit_eV": 3.71, "least_direct_gap_with_spin_orbit_eV": 3.85}, "structure": {"cell": {"a": 22.969, "b": 5.318, "c": 5.535}, "sites": [["Y", "8d", 0.2017, 0.2244, 0.0472], ["W", "8d", 0.0756, 0.2546, 0.6378], ["O", "4c", 0, 0.6515, 0.25], ["O", "8d", 0.0552, 0.066, 0.3934], ["O", "8d", 0.1, 0.461, -0.0116], ["O", "8d", 0.1463, 0.1148, 0.6986], ["O", "8d", 0.2402, 0.4967, 0.3036]], "relaxed_in": "r²SCAN", "starting_structure": "a calculated one from the Materials Project"}, "ground_state": {"method": "r²SCAN", "program": "dft", "energy_above_hull_meV_per_atom": 63, "band_gap_eV": 2.79, "band_gap_with_spin_orbit_eV": 2.73, "magnetic_order": "none"}, "notes_on_the_results": {"notes": ["The remaining notes are on the crystal's structure and ground state.", "Another structure of this formula, one from the Materials Project in space group P-1, lies 20 meV per atom below the crystal."]}, "run_times": {"this_property": ["HSE06 single point with band energies, 2 runs (52 atoms): 23 s (12 k-points, bands at 2 k-points) and 76 s (18 k-points, bands at 7 k-points) on 32 vCPUs.", "HSE06+SOC single point with band energies (52 atoms, 12 k-points, bands at 2 k-points): 6.8 min on 32 vCPUs (Intel Xeon).", "Together these used 4.5 vCPU-hours."]}}